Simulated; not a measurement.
{"formula": "Au", "space_group": "Fm-3m", "property": "relaxed structure and ground state", "method": {"name": "BLYP", "program": "dft", "in_general": "The crystal is relaxed with density functional theory in a plane-wave PAW code, using BLYP, a GGA functional, with spin. DFT starts from a learned potential's guess (PET-MAD or PET-OMat) where that lies near the starting structure, and from the starting structure too where the guess goes far. A few collinear magnetic orders are tried wherever a moment survives, and the relaxation keeps the starting symmetry unless such an order lowers it. All this is at 0 K, for perfectly ordered crystals, without zero-point energy, spin–orbit coupling, a Hubbard U or long-range dispersion forces."}, "structure": {"cell": {"a": 4.268}, "sites": [["Au", "4a", 0, 0, 0]], "relaxed_in": "BLYP", "starting_structure": "a measured one from the Crystallography Open Database", "before_relaxation": {"space_group": "Fm-3m", "cell": {"a": 4.072}, "sites": [["Au", "4a", 0, 0, 0]]}}, "values": {"volume_Å3_per_atom": 19.43, "density_g_per_cm3": 16.83, "formation_energy_eV_per_atom": 0.0, "band_gap_eV": 0.0, "magnetic_order": "none"}, "measured": ["Measured at 293 K: a = 4.072 Å (Suh et al., Journal of Materials Science, 1988; COD 9013035). The relaxed volume is 15.2% larger."], "notes_on_the_results": {"notes": ["Relaxed Au: space group Fm-3m, 1 atom in the primitive cell, 19.43 Å³ per atom, 16.83 g/cm³", "Neighbours: Au has 12 Au at 3.02 Å [cuboctahedron].", "Formation energy: 0.000 eV per atom, from fcc Au (space group Fm-3m).", "Magnetism: no moments. No lower state came from starting with parallel spins.", "Band gap (BLYP): none, so it is a metal. The density of states at the Fermi level, averaged over about 0.1 eV, is 0.31 per eV per atom."]}, "run_times": {"this_calculation": ["BLYP single point, 3 runs (1 atom): from 1 s (8×8×8 k-mesh, spin-polarised) to 2 s (14×14×14 k-mesh, spin-polarised, light settings) on 4 vCPUs (Intel Xeon), summing to 4 s.", "BLYP relaxation, 2 runs (1 atom): 4 s (17×17×17 k-mesh, 6 steps) and 5 s (22×22×22 k-mesh, 4 steps) on 4 vCPUs (Intel Xeon).", "BLYP single point with band energies (1 atom, 13×13×13 k-mesh, bands at 332 k-points): 1 s on 4 vCPUs (Intel Xeon).", "Together these used 56 vCPU-seconds."]}}